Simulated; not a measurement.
{"formula": "Ca3La2Au2", "space_group": "C2/m", "property": "magnetic ground state among collinear orders", "method": {"name": "r²SCAN", "program": "dft", "known_error": "On metals with no moment on V to Ni or in an f shell in our tests, it told rightly whether a magnet has a net moment or is an antiferromagnet in 4 of 7, gave moments to 7 of 18 that have no magnetic order, and made weak magnets' moments several times too large. Its competing phases and elements may have used any of our builds. Put on one zero, their energies agreed within 0.13 meV per atom in nine of ten, but about one magnetic run in fifty ended in another state."}, "notes": ["The moments are spins alone, and a site's is that within a sphere whose radius is about 0.4 of its atom's shortest bond.", "The values with spin–orbit coupling rest on a further run, with no atom moved and the spins started along c. All the others leave it out."], "caution": "Some of these results are doubtful; see the notes after them.", "values": {"magnetic_order": "antiferromagnetic", "kind_of_order_is_decided_in_this_method": true, "net_moment_μB_per_formula_unit": 0.0, "site_moments_μB": {"La": [0.19, -0.19]}, "with_spin_orbit": {"sizes_of_spin_moments_μB": {"La": 0.19}}, "without_it_on_the_same_k_points": {"sizes_of_spin_moments_μB": {"La": 0.19}}, "list_of_orders": [{"order": "the ground state's order (spins opposed in all of the La–La pairs at 6.90 Å)", "energy_meV_per_magnetic_atom": -4.5}, {"order": "parallel spins (0.1 μB on La)", "energy_meV_per_magnetic_atom": 0}, {"order": "no moments", "energy_meV_per_magnetic_atom": 27}]}, "structure": {"cell": {"a": 13.154, "b": 3.94, "c": 9.73, "beta": 116.48}, "sites": [["Ca", "2a", 0, 0, 0], ["Ca", "4i", 0.1181, 0, 0.4334], ["La", "4i", 0.3257, 0, 0.1785], ["Au", "4i", 0.3295, 0, 0.7651]], "relaxed_in": "r²SCAN", "starting_structure": "a calculated one from the Alexandria database"}, "ground_state": {"method": "r²SCAN", "program": "dft", "energy_above_hull_meV_per_atom": 47}, "notes_on_the_results": {"notes": ["By their coarse meshes of k-points, the list's energies can be several meV off.", "Spins are parallel out to 6.69 Å, and opposed in all of the La–La pairs at 6.87 Å and in none at 7.08 Å. Only some starts reach its moments, and DFT often gives such a metal moments that the real one lacks, so this one's may not be real.", "This is the lowest state found from 13 collinear starts. The list's distances and energies, per La, are from rougher runs with fewer k-points, on the structure relaxed from parallel spins. With the two compared states relaxed and with the full k-points, this state lies 4.9 meV per La below parallel spins."]}}